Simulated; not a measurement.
{"formula": "Cs2Cd3F8", "space_group": "C2/m", "property": "spin–orbit splittings at the band edges", "method": {"name": "r²SCAN with spin–orbit coupling", "program": "dft", "known_error": "In our tests on 11 semiconductors with no atom heavier than tellurium, r²SCAN's split-off energies were typically 5% under the measured ones (in Carrier and Wei, arXiv:cond-mat/0403409), while its gaps are usually too narrow, and its spin splittings have had only one test against measurement (Sakano et al., arXiv:1205.3005)."}, "notes": ["The bands, and so the gap, were made self-consistent with spin–orbit coupling, with no atom moved.", "The crystal has an inversion, which with time reversal keeps every level twofold, so no band's spins are split.", "Coordinates of k are in the reciprocal axes of the conventional cell.", "The remaining notes are on the crystal's structure and ground state.", "The gap of a halide in r²SCAN is typically 25 to 35% too narrow, by our tests."], "structure": {"cell": {"a": 13.831, "b": 7.005, "c": 5.966, "beta": 109.36}, "sites": [["Cs", "4i", 0.2781, 0, 0.8272], ["Cd", "2a", 0, 0, 0], ["Cd", "4h", 0, 0.2566, 0.5], ["F", "4i", 0.0851, 0, 0.4014], ["F", "4i", 0.3987, 0, 0.5113], ["F", "8j", 0.0898, 0.2134, 0.8791]], "relaxed_in": "r²SCAN", "starting_structure": "a calculated one from the Alexandria database"}, "values": {"r²SCAN_gap_without_the_coupling_eV": 4.48, "r²SCAN_gap_with_the_coupling_eV": 4.47, "valence_top_at": "zone-boundary point k = (0, 0, 0.5)", "conduction_bottom_at": "Γ", "valence_spin_splitting_meV": 0, "valence_spin_splitting_coefficient_α_eV_Å": 0, "conduction_spin_splitting_meV": 0, "conduction_spin_splitting_coefficient_α_eV_Å": 0}, "ground_state": {"method": "r²SCAN", "program": "dft", "energy_above_hull_meV_per_atom": 65, "magnetic_order": "none"}, "notes_on_the_results": {"notes": ["Without the coupling, neither edge is a threefold level that lies clear of the other bands, so no split-off energy is given."]}, "run_times": {"this_property": ["r²SCAN+SOC single point with band energies (13 atoms, 48 k-points, with a search for the band edges over many further k-points): 15 s on 16 vCPUs (Intel Xeon)."]}}